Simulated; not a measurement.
{"step": "CH3CH(CH3)CH3* → CH3C(CH3)CH3* + H*", "face": "Ru(10-15)", "about": "Part of a network of reactions for the thermal atomic layer deposition of Ru on itself. The slab was cut from the crystal at rev-vdW-DF2's lattice (a = 2.711, c = 4.276 Å), and is 7.2 Å thick, with its lowest 50% of atoms held. It has narrow (0001) terraces, between steps of both close-packed sorts. In rev-vdW-DF2's tests of this slab with Cl, CO and an adatom, a finer k-mesh than the energies' moved an energy of adsorption by up to 0.01 eV (0.6%), a wider cell (where the site was the same) by 0.01 eV (0.6%), and more held layers by 0.13 eV (7.0%), where the percentages are of those energies' mean size.", "method": "Plane-wave PAW DFT in our DFT code. rev-vdW-DF2 made the structures and vibrations, from starts that learned potentials proposed, and r²SCAN+rVV10, optB88-vdW and RPBE are single points on those structures. optB88-vdW is close kin to rev-vdW-DF2, so their agreement shows little, and RPBE has no dispersion, so it binds large fragments too weakly. A star marks what is adsorbed. Each fragment is alone in its cell on a clean face, where a film that grows is crowded and rough. Energies are electronic, with no zero-point energy unless they say so. The slab is Ru80, with its lowest 40 atoms held, in a cell of 1.35 nm² by 25 Å, with a dipole correction. Its k-mesh is 2×2 shifted for structures and 3×3 for energies, which are extrapolated from a Gaussian smearing of 0.2 eV. Each energy had a search for lower electronic states. rev-vdW-DF2's also tested for a magnet, and the other methods have spin only where it found one. Wavenumbers are with the slab held still, so by the reduced mass the stretch of a bond to one of its atoms is too low, by up to about half where that atom is much the lighter. Reactants and products are each at their lowest found, and apart, from runs that aren't among those timed here. Free molecules and solids were relaxed in rev-vdW-DF2 too, in cells and meshes of their own, and each method has one cutoff for them and the slab. Atoms count as bonded within 1.22 times the sum of their covalent radii plus 0.1 Å, and hollows of different stacking aren't told apart.", "search": "The learned potential PET-MAD began 18 scans and 40 guesses with the bonds half made, and refined the lowest, which it also tried at 24 other places. Another learned potential climbed from 32 copies of the lowest tops. DFT tried 3 of the lowest paths, and a lower one may exist. Moves between sites and conformers are taken to be faster than the step. One calculator jumped between all these structures, which is the likely cause of any warning on its trajectory's energy.", "known_errors": ["Against 15 barriers of small molecules on Ru, Rh, Ir and NiAl, derived from measurements (three are those of functionals that match molecular beams, one of them RPBE), the mean absolute error was 0.41 eV (46% of the mean size) in rev-vdW-DF2, 0.50 (55%) in r²SCAN+rVV10, 0.35 (39%) in optB88-vdW and 0.16 (18%) in RPBE. On average rev-vdW-DF2 put the 7 from the gas 0.56 eV (77%) too low, the 5 splittings on the surface 0.29 eV (31%) too low and the 3 recombinations 0.28 eV (22%) too high. In rev-vdW-DF2, 29 differences between them of over 0.2 eV (0.87 on average) were 58% off, and 86% had the right sign. So rev-vdW-DF2 missed our pass mark (0.2 eV and 25%, with differences under 50% off and 85% right in sign). RPBE met it. Trends between faces are barely tested. No measured case had a halogen, a precursor or a large ligand, or was on Mo or a silicide.", "A random 162 steps were searched again on PET-MAD alone, about three times as hard and from another seed. In rev-vdW-DF2 its top was over 0.1 eV lower (about 14% of a typical barrier) in 24, and that much higher in 11. Only 10 of the lower ones were converged saddles that lead to the products, and those were at most 0.5 eV lower.", "As a test of the program alone, VASP made r²SCAN+rVV10 single points on the same structures for 1099 steps of smaller fragments without spin. Its barriers differed from our DFT code's by a mean 0.004 eV (0.6% of their mean size), and by at most 0.03."], "outcome": "The top is a saddle that was converged on DFT's forces, with a negative curvature along its mode. DFT relaxations from its two sides gave the structures before and after it. Those could stop at 0.05 eV/Å, so either may be a shelf and no true minimum.", "top_above_the_reactants_eV": {"rev-vdW-DF2": 0.42, "r²SCAN+rVV10": 0.45, "optB88-vdW": 0.51, "RPBE": 0.75, "range": "0.33 eV, 62% of their mean size (0.09 eV without RPBE)"}, "top_above_the_free_molecule_eV": {"rev-vdW-DF2": -0.31, "r²SCAN+rVV10": -0.55, "optB88-vdW": -0.25, "RPBE": 0.93, "range": "1.48 eV, 290% of their mean size (0.30 eV without RPBE)", "signs": "differ, but only by RPBE's"}, "reaction_energy_eV": {"rev-vdW-DF2": -0.25, "r²SCAN+rVV10": -0.32, "optB88-vdW": -0.17, "RPBE": 0.08, "range": "0.40 eV, 195% of their mean size (0.15 eV without RPBE)", "signs": "differ, but only by RPBE's"}, "rates": {"about": "By transition-state theory, at kT/h over the highest in free energy of the top and the two sides, with no tunnelling, diffusion or count of equivalent paths. Where two fragments meet, a constant is per site, and is to be multiplied by both coverages. The adsorbate's atoms vibrate harmonically on a rigid slab, with imaginary modes and those under 50 cm⁻¹ raised to that, which understates the entropy of what is loosely bound.", "°C": [200, 300, 400], "forward": {"rev-vdW-DF2_zero_point_change_to_the_top_eV": -0.17, "rev-vdW-DF2_prefactor_over_the_top_at_300_°C_per_s": "2.0e+12", "log10_rate_constant_per_s": {"rev-vdW-DF2": [9.6, 10.1, 10.5], "r²SCAN+rVV10": [9.3, 9.9, 10.3], "optB88-vdW": [8.7, 9.4, 9.9], "RPBE": [6.1, 7.3, 8.1], "range": [3.5, 2.8, 2.4], "range_without_RPBE": [0.9, 0.7, 0.6]}}, "backward": {"rev-vdW-DF2_zero_point_change_to_the_top_eV": 0.02, "rev-vdW-DF2_prefactor_over_the_top_at_300_°C_per_s": "9.2e+12", "log10_rate_constant_per_s": {"rev-vdW-DF2": [5.5, 6.8, 7.8], "r²SCAN+rVV10": [4.5, 6.0, 7.1], "optB88-vdW": [5.5, 6.9, 7.8], "RPBE": [5.6, 6.9, 7.8], "range": [1.1, 0.9, 0.7], "range_without_RPBE": [1.0, 0.9, 0.7]}}, "from_the_gas": {"about": "Of an ideal gas that is trapped at every collision, and then either leaves or takes this step, on 15 sites a nm².", "collisions_per_site_and_s_at_10_Pa": [11000.0, 9600.0, 8900.0], "log10_chance_per_collision": {"rev-vdW-DF2": [0.0, -0.1, -0.3], "r²SCAN+rVV10": [0.0, 0.0, 0.0], "optB88-vdW": [-0.1, -0.4, -0.6], "RPBE": [-12.1, -10.5, -9.4], "range": [12.1, 10.5, 9.4], "range_without_RPBE": [0.1, 0.4, 0.6]}}}, "in_rev-vdW-DF2": {"apart": {"CH3CH(CH3)CH3*": "no bond to the slab", "CH3C(CH3)CH3*": "C to 1 Ru (×2); H to 1 Ru", "H*": "H to 2 Ru"}, "along_the_path": {"before": {"eV_against_the_top_on_the_structures_mesh": -0.35, "parting_C5–H6_Å": 1.14, "bonded": "no bond to the slab"}, "top": {"eV_against_the_top_on_the_structures_mesh": 0.0, "parting_C5–H6_Å": 1.44, "bonded": "C to 1 Ru (×2); H to 1 Ru (×2)"}, "after": {"eV_against_the_top_on_the_structures_mesh": -0.34, "parting_C5–H6_Å": 2.21, "bonded": "C to 1 Ru (×2); H to 2 Ru; H to 1 Ru"}}, "at_the_top": {"bonds_to_the_slab_Å": {"C5–Ru(s)": [2.28], "H6–Ru(s)": [1.76], "C11–Ru(s)": [2.36], "H13–Ru(s)": [1.86]}, "own_bonds_Å": {"C1–C5": 1.52, "C5–C7": 1.52, "C5–C11": 1.52, "C11–H13": 1.19}, "bader_charge_e": -0.02, "bader_charges_e": {"C1": 0.02, "C5": -0.07, "C7": 0.02, "C11": -0.07}, "work_function_eV": {"clean": 4.87, "with_it": 4.2}, "d_band_centre_of_the_bonded_atoms_when_clean_eV": -1.32, "largest_move_of_a_slab_atom_Å": 0.12, "wavenumbers_cm-1": "673i 39 76 86 164 215 248 254 273 318 390 402 463 729 775 910 932 951 995 1008 1097 1152 1186 1278 1342 1360 1389 1402 1408 1413 1422 1581 1605 2079 2855 2872 2943 2947 2959 2981 2984 3029", "structure_Å": "C1 0.00 0.00 2.30; H2 -1.01 -0.12 1.86; H3 -0.08 -0.04 3.40; H4 0.61 -0.86 1.96; C5 0.63 1.33 1.88; H6 0.21 1.27 0.50; C7 -0.23 2.52 2.28; H8 -0.32 2.55 3.38; H9 0.21 3.48 1.95; H10 -1.24 2.46 1.84; C11 2.07 1.46 2.32; H12 2.42 0.59 2.89; H13 2.92 1.53 1.50; H14 2.25 2.39 2.88; Ru(s) 1.88 1.44 -0.03"}}, "notes": ["In RPBE the reactant lies above the free molecule at this structure, so that method's rates here mean little.", "No barrier was sought between the gas and its adsorbed state."], "run_times": ["a search for a fragment's poses with the learned potential PET-MAD (94 atoms): 532 s on 16 vCPUs (AMD EPYC).", "a search for a step's saddles with the learned potential PET-MAD (94 atoms): 2,002 s on 16 vCPUs (Intel Xeon).", "rev-vdW-DF2 search for a saddle and its ends in our DFT code, with the learned potential PET-MAD choosing the steps (94 atoms): 1,174 s on 16 vCPUs (AMD EPYC).", "rev-vdW-DF2 relaxation of a slab in our DFT code (80 atoms): 45 s on 16 vCPUs (AMD EPYC).", "rev-vdW-DF2 single point on a slab in our DFT code, with a search for lower electronic states, 3 runs (80 to 94 atoms): 31 to 465 s each on 16 vCPUs (AMD EPYC).", "r²SCAN+rVV10 single point on a slab in our DFT code, with a search for lower electronic states, 2 runs (80 to 94 atoms): 170 to 332 s each on 16 vCPUs (AMD EPYC).", "optB88-vdW single point on a slab in our DFT code, with a search for lower electronic states, 2 runs (80 to 94 atoms): 45 to 89 s each on 16 vCPUs (AMD EPYC).", "RPBE single point on a slab in our DFT code, with a search for lower electronic states, 2 runs (80 to 94 atoms): 39 to 119 s each on 16 vCPUs (AMD EPYC, Intel Xeon).", "searches for saddles and their ends with a learned potential, and not DFT (94 atoms): 33 s on one shared H100.", "rev-vdW-DF2 force constants of an adsorbate by finite differences in our DFT code, 3 runs (94 atoms): 594 to 2,920 s each on 16 vCPUs (AMD EPYC, Intel Xeon)."]}